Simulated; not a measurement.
{"formula": "AuVO4", "space_group": "Cc", "property": "orbital make-up of the electronic states", "method": {"name": "r²SCAN+rVV10, with Löwdin's projections of the states", "program": "our DFT code", "known_error": "In our tests on 61 crystals, our DFT code and VASP agreed within 0.05 eV on a centre and 1 point on a share nine times in ten, but another choice of orbitals often changes a share by 10 to 60% of itself, and typically moves a centre by 0.1 eV, or by 0.3 for an early metal's d and 0.7 for a metal's p."}, "notes": ["Our DFT code projects the states on free atoms' orbitals, made orthogonal by Löwdin's method, and our own script averages over energy, so counts and shares are approximate.", "A shell's centre is the mean energy of the middle 80% of its filled states, over all its element's atoms, and its marks are the means around their 10% and 90% points. Its count includes its share of the bonds, so a formally empty shell has one too.", "What a shell has below the lowest energy that is counted, as in the 2s bands of N, O and F, is left out, so its count can be short.", "Energies are from the valence-band top, and states are counted down to −12 eV. A shell may have gaps between its marks, so its centre is a mean and needn't be a level. Weight in a distant band can pull a mark far out, and the centre too.", "The shares of the highest filled and the lowest empty state are means over any states that are degenerate with them. Those within 0.3 eV can differ, since a flatter band nearby can outweigh that state.", "The rest of the states lies in shells that aren't named, such as most elements' outer s, or in no orbital, as between the atoms. Most metals' empty p shells aren't projected on, so their neighbours' counts and shares take in part of that weight.", "These states are calculated without spin–orbit coupling, which would split Au 5d.", "The remaining notes are on the crystal's structure and ground state.", "In our tests on compounds of Rh, Ir, Pd, Pt or Au with oxygen or a halogen, the gap in r²SCAN+rVV10 was typically 30 to 50% narrower than HSE06's, which may itself be too wide.", "With spin–orbit coupling a gap in r²SCAN+rVV10 is usually too narrow, so it needn't be nearer the real one than the gap without."], "structure": {"cell": {"a": 5.726, "b": 10.612, "c": 6.182, "beta": 106.97}, "sites": [["Au", "4a", 0, 0.1321, 0], ["V", "4a", 0.0937, 0.3377, 0.6253], ["O", "4a", 0.1041, 0.1894, 0.7401], ["O", "4a", 0.147, 0.3222, 0.3639], ["O", "4a", 0.3435, 0.0819, 0.1454], ["O", "4a", 0.3622, 0.4174, 0.7546]], "relaxed_in": "r²SCAN+rVV10", "starting_structure": "a calculated one from the Alexandria database"}, "values": {"filled_shells": {"Au 5d": {"electrons_per_atom": 8.7, "centre_eV": -3.46, "lower_mark_eV": -6.0, "upper_mark_eV": -0.6}, "V 3d": {"electrons_per_atom": 3.0, "centre_eV": -3.38, "lower_mark_eV": -5.7, "upper_mark_eV": -1.3}, "O 2p": {"electrons_per_atom": 4.7, "centre_eV": -2.71, "lower_mark_eV": -5.6, "upper_mark_eV": -0.5}}, "shares_within_0.3_eV_of_the_valence_band_top_percent": {"O 2p": 69, "Au 5d": 27, "V 3d": 2, "the rest": 3}, "shares_within_0.3_eV_of_the_conduction_band_bottom_percent": {"O 2p": 37, "Au 5d": 29, "V 3d": 27, "the rest": 6}, "shares_of_the_highest_filled_state_percent": {"O 2p": 70, "Au 5d": 26, "V 3d": 1, "the rest": 2}, "shares_of_the_lowest_empty_state_percent": {"O 2p": 36, "V 3d": 29, "Au 5d": 29, "the rest": 6}}, "ground_state": {"method": "r²SCAN+rVV10", "program": "our DFT code", "energy_above_hull_meV_per_atom": 137, "magnetic_order": "none"}, "run_times": {"this_property": ["Our DFT code, r²SCAN+rVV10 single point with density of states (12 atoms, 5×5×5 k-mesh, 1,440-point k-mesh for the density of states): 57 s on 16 vCPUs (AMD EPYC)."]}}